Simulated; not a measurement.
{"formula": "Ca3Ge2As4", "space_group": "P2_1/c", "property": "point defect", "of": {"defect": "P on As's site", "site": ["As", "4e", 0.03, 0.6862, 0.2238]}, "method": {"name": "r²SCAN supercell at one k-point, searched from several starting structures in PBEsol, corrected for its size, and set against HSE06's band edges", "program": "VASP 6.6.1, with our DFT code for the band edges and the permittivity, and pydefect 0.10.1 for the correction"}, "notes": ["An electron that might trap itself beside it wasn't sought. Only the nearest neighbours are listed, so longer bonds may be left out."], "values": {"host_band_gap_eV": 1.22, "stable_charges": [0], "transition_levels": [], "formation_energy_with_fermi_level_at_valence_band_top_eV": {"0": 0.03}, "formation_energy_with_fermi_level_in_mid_gap_eV": 0.03, "growth_for_these_energies": {"favours_the_defect": "most", "chemical_potentials_from_elements_at_0_K_eV": {"P": -0.12, "As": -0.09}, "in_equilibrium_with": ["solid Ca₃Ge₂P₄ from the Materials Project"]}}, "structure": {"cell": {"a": 7.311, "b": 17.932, "c": 7.271, "beta": 111.66}, "sites": [["Ca", "4e", 0.2176, 0.1833, 0.0127], ["Ca", "4e", 0.2556, 0.0583, 0.5115], ["Ca", "4e", 0.2627, 0.5616, 0.5022], ["Ge", "4e", 0.2096, 0.6271, 0.0311], ["Ge", "4e", 0.3185, 0.7409, 0.9205], ["As", "4e", 0.0027, 0.5595, 0.7453], ["As", "4e", 0.03, 0.6862, 0.2238], ["As", "4e", 0.4857, 0.1954, 0.7684], ["As", "4e", 0.4946, 0.0659, 0.2526]], "relaxed_in": "r²SCAN", "starting_structure": "a measured one from the Crystallography Open Database"}, "ground_state": {"method": "r²SCAN", "program": "our DFT code", "energy_above_hull_meV_per_atom": 0, "magnetic_order": "none"}, "notes_on_the_results": {"notes": ["Charges from +2 to −2 were calculated, in a supercell of 108 atoms whose images lie 12.1 Å apart. There, at one mean-value k-point, away from Γ, VASP relaxed 17 defect structures with PBEsol, and then, with r²SCAN, the best at each charge that the defect held. A relaxation stops, often at its first step in the second functional, once it is predicted to gain under 4 meV more in the first or 8 meV in the second, and that gain is counted. One that runs out of steps may have up to 50 meV left. The size correction (after Kumagai and Oba) uses a static permittivity of 16.3 to 17.7 by axis. Of three sites it is on the one that is lowest at a charge of 0, by 0.02 and 0.03 eV in PBEsol. Its other charges were started only there, and on another site its levels may differ. Of the four sites that As has, only three were calculated.", "Aligned by the mean electrostatic potential, HSE06's valence-band top lies 0.16 eV below r²SCAN's, and its conduction-band bottom 0.14 eV above r²SCAN's, whose gap is 0.92 eV with the supercell's settings. Unless it is said below, a deep level stays put while those edges move, so its depth changes by that edge's shift.", "The defect is neutral at every Fermi level, with no level in the gap.", "At a charge of 0, it has 2 Ge at 2.35 to 2.39 Å, where As had 2 Ge at 2.44 to 2.48 Å.", "The remaining notes are on the crystal's structure and ground state.", "At its size, the gap in r²SCAN is typically 20 to 40% too narrow, by our tests, and can be under half the real one."], "on_the_method": {"known_error": "This sort of defect wasn't checked systematically, but donors' levels deeper than 0.1 eV were 0.4 eV from measured ones on average, and anion vacancies' 0.6 eV; formation energies were 0.5 eV off for Schottky and Frenkel pairs, nearly all in halides, and a like calculation of neutral oxygen vacancies was 0.8 eV off."}}, "run_times": {"this_property": ["Our DFT code, r²SCAN single point (36 atoms, 12 k-points): 30 s on 4 vCPUs (AMD EPYC).", "Our DFT code, HSE06 single point with band energies (36 atoms, 10 k-points, bands at 2 k-points): 5.3 min on 32 vCPUs (Intel Xeon).", "Our DFT code, r²SCAN single point with band energies (36 atoms, 24 k-points, bands at 4 k-points): 18 s on 16 vCPUs (AMD EPYC).", "Our DFT code, r²SCAN DFPT Γ-point phonons, permittivity and Born charges with their ground state (36 atoms, 24 k-points, 50-point k-mesh for the density and further k-points of its own for the field's response): 17 min on 16 vCPUs (Intel Xeon).", "pydefect, finite-size charge corrections, 12 runs: 2 to 3 s each on 4 vCPUs, summing to 30 s.", "Its runs, timed or not, include those on the perfect crystal, and any on an element, but not those behind its hull of competing phases."]}}